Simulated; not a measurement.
{"title": "Cl₂ breaking its Cl–Cl bond, on bare β-Ga₂O₃(010)", "sort": "an etchant's dissociation", "process": "chemical etching, by neutral molecules or atoms in a vacuum, with no ions, light or solvent", "equation": "the surface + Cl₂(g) → Cl (on 1 O) + Cl (on 2 Ga), with the surface's O90–Ga104 formed", "notation": "A star marks an atom that is bound to the rest of the solid, a dot a dangling bond, and (g) one molecule or atom in the gas.", "surface": "bare β-Ga₂O₃(010).", "molecules": ["Cl₂, chlorine"], "series": [{"series": "A molecule breaks one of its bonds on a bare surface (the surface: bare β-Ga₂O₃(010))", "what_changes": "the etchant", "here": "Cl₂"}, {"series": "A molecule breaks one of its bonds on a bare surface (the etchant: Cl₂)", "what_changes": "the surface and its site", "here": "bare β-Ga₂O₃(010)"}], "method": {"slab": "The slab was cut from the bulk crystal, with 6 planes, of which the lowest 2 are held. Its back is bare and relaxed. For this record DFT relaxed all but the 40 held atoms of the slab's 120 (Ga₄₈O₇₂), in a periodic cell of 11.59 by 12.21 Å at 104° (1.37 nm²) that is 22.5 Å high. The cell's sides and the held atoms' places were set beforehand, with our DFT code, another plane-wave PAW code.", "dft": "Plane-wave PAW DFT in VASP 6.6.1, with a cutoff of 500 eV, the Γ point alone, Gaussian smearing of 0.01 eV and a dipole correction. Each gas is one molecule in a box, at the same cutoff. The PAW datasets are VASP's Cl_h, Ga_d and O_GW_new, whose projectors are applied in real space on slabs. Structures were converged on r²SCAN+rVV10's own forces, to 0.03 eV/Å unless a doubt says otherwise, by our optimiser, in which a learned potential only chooses the next point. Each energy is then a single point from a fresh start, with its total moment held at a whole number. Where a closed shell on a slab had orbitals that polarise easily, or a narrow gap, a start with opposed moments was tried too, and a triplet if that won, if the gap was narrow or, in r²SCAN+rVV10, if one atom had filled and empty levels close together. A molecule with a small gap was tried at other total moments. Other methods began from r²SCAN+rVV10's moments, and on a slab kept an open shell's total. The lowest state is given, and that search can miss a lower one. The values in HSE06-D3(BJ), rev-vdW-DF2 and RPBE are such single points on r²SCAN+rVV10's structures, and not those methods' own minima or saddles. RPBE has no dispersion term, so can put a state that dispersion binds, as it does a large adsorbed molecule, far too high. Short launches in RPBE start each run, seed its spins, and print the charges of r²SCAN+rVV10's orbitals, which they then hold still. Their energies and forces, of which VASP can warn, aren't used. HSE06's exact exchange is on VASP's coarser grid (PRECFOCK = Fast), which by an estimate puts about 1% of such cases off by 0.02 to 0.05 eV, or over 10% of a small value.", "search": "Paths were searched with the potential PET-MAD (PET-MAD-S 1.6, learned from r²SCAN without spin), with D3(BJ) added. From 16 choices of reacting atoms it relaxed 112 poses with the bonds half made, tried to climb from 16 of them to saddles, and drove the bonds from 10 other starts, and found 13 paths, repeats included. 5 of the lowest paths were then tried in DFT. The record gives one that runs downhill from the gas if there is one, and otherwise the lowest, preferring those without side reactions. Each saddle has a negative curvature in DFT, and was followed down on both sides. A lower path, or another reaction altogether, may exist. Any barrier between the gas and the path's start wasn't searched for in DFT. Beside those counts, a second search from 40 new starts, with another learned potential, offered DFT two further paths. The path that is given came from it. The lowest product was sought from poses of the whole gas, and then by 189 relaxations in another learned potential, with the fragments set down at random sites or as in like cases' products. DFT relaxed 3 of the forms that those searches gave. The times that are listed leave out those searches' runs on the potentials.", "zero_point_terms": "They are harmonic, from the vibrations of 9 atoms at and around the reacting bonds, with all the others held. DFT's are from central differences of 0.03 Å, which soften the turning of an X–H, so that a free H₂'s or HF's reads up to about 200i cm⁻¹. "}, "known_errors": ["This sort of step hasn't been checked against measurements. Where 17 saddles from the same search were set against experiments, mostly for small molecules on silicon and metals, r²SCAN+rVV10's energy from the gas was off by 0.38 eV on average (70% of their mean size), and too low in 16. These checks, and any counts of repeated searches, are from calculations in our DFT code, another code. The quickest 26 of 28 steps that were searched afresh in both codes had the same sort of outcome, though in one a search found only a part of the path. Their r²SCAN+rVV10 barriers and other energies differed by a mean 0.018 eV (under 2%), and by at most 0.05 eV but for two reaction energies (0.13 and 0.28 eV), whose searches probably found different products. The other 2 weren't compared.", "In a random 44 steps with a whole barrier, a harder search from another seed moved that by a mean 0.04 eV (3%), and lowered no highest saddle by over 0.05 eV, but in two it found only a barrier 0.3 or 0.5 eV (5 or 48%) higher. Of eight with a partial or stray path, it lowered one by 1.05 eV (75% of those barriers' mean). Of 11 with no barrier, it gave a saddle in one. ", "Energies are electronic ones, extrapolated to no smearing, with no zero-point, thermal or entropy terms and no spin–orbit coupling. They hold for this slab and coverage, and the slab's size wasn't varied for this case.", "The usual search tries only some starts, at nearby pairs of sites, so for a dissociation it can miss a much easier route, such as an attack from another side or by a farther atom."], "reacting_bonds": {"mechanism_searched": "One Cl–Cl bond parts. The halves were drawn towards open atoms of the surface, but are free to end anywhere, or to part further.", "site_and_mechanism": "with Cl drawn to Ga and Cl to O", "bonds_to_break": ["Cl121–Cl122"], "pairs_that_the_search_drew_together": ["Ga101–Cl121", "O111–Cl122"]}, "outcome": "One saddle was found on the path. The lowest product found is another form of Cl (on 1 O) + Cl (on 2 Ga).", "values": [{"quantity": "barrier", "definition": "The energy of the saddle less that of the path's start.", "eV": {"r²SCAN+rVV10": 0.07, "HSE06-D3(BJ)": 0.19, "rev-vdW-DF2": 0.09, "RPBE": 0.22}, "agreement": "The slab's 3 methods with dispersion span 0.12 eV.", "zero_point_term_to_add_eV": {"r²SCAN+rVV10": 0.0}}, {"quantity": "saddle's energy from the gas", "definition": "The energy of the saddle less that of the reactants apart. It's negative where the saddle lies below the gas's level.", "eV": {"r²SCAN+rVV10": -0.83, "HSE06-D3(BJ)": -0.5, "rev-vdW-DF2": -0.71, "RPBE": 0.05}, "agreement": "The slab's 3 methods with dispersion agree on the sign, and span 0.33 eV, or 40% of r²SCAN+rVV10's value. RPBE, without dispersion, has the opposite sign to r²SCAN+rVV10.", "zero_point_term_to_add_eV": {"r²SCAN+rVV10": 0.03}}, {"quantity": "reverse barrier", "definition": "The energy of the saddle less that of the path's end.", "eV": {"r²SCAN+rVV10": 0.91, "HSE06-D3(BJ)": 1.11, "rev-vdW-DF2": 0.69, "RPBE": 0.64}, "agreement": "The slab's 3 methods with dispersion span 0.42 eV, or 46% of r²SCAN+rVV10's value.", "zero_point_term_to_add_eV": {"r²SCAN+rVV10": -0.01}}, {"quantity": "adsorption energy", "definition": "The energy of the path's start less that of the reactants apart. It's negative where the gas binds, before it reacts. Only places near the reacting sites were searched.", "eV": {"r²SCAN+rVV10": -0.9, "HSE06-D3(BJ)": -0.69, "rev-vdW-DF2": -0.8, "RPBE": -0.18}, "agreement": "The slab's 3 methods with dispersion agree on the sign, and span 0.21 eV, or 23% of r²SCAN+rVV10's value. RPBE, without dispersion, has the same sign as r²SCAN+rVV10.", "zero_point_term_to_add_eV": {"r²SCAN+rVV10": 0.03}}, {"quantity": "reaction energy", "definition": "The energy of the path's end less that of the reactants apart. It's negative where the step releases energy. The product is the minimum in which this path ends, and may not be the lowest.", "eV": {"r²SCAN+rVV10": -1.73, "HSE06-D3(BJ)": -1.61, "rev-vdW-DF2": -1.41, "RPBE": -0.6}, "agreement": "The slab's 3 methods with dispersion agree on the sign, and span 0.32 eV, or 18% of r²SCAN+rVV10's value. RPBE, without dispersion, has the same sign as r²SCAN+rVV10.", "zero_point_term_to_add_eV": {"r²SCAN+rVV10": 0.04}}, {"quantity": "reaction energy to the lowest product found", "definition": "The energy of the same bond's splitting, to the lowest product of a separate search over sites and conformers, which a learned potential proposed and DFT relaxed. No path to that product was calculated. This case's series take this value. In it Cl121 is bonded to Ga101 and Ga103; Cl122 is bonded to O110.", "eV": {"r²SCAN+rVV10": -2.16, "HSE06-D3(BJ)": -2.01, "rev-vdW-DF2": -1.78, "RPBE": -0.87}, "agreement": "The slab's 3 methods with dispersion agree on the sign, and span 0.38 eV, or 18% of r²SCAN+rVV10's value. RPBE, without dispersion, has the same sign as r²SCAN+rVV10."}], "rate_constants": {"about": "log₁₀ of rates in s⁻¹ over one saddle at one site, by harmonic transition-state theory. Each takes its method's energies, and r²SCAN+rVV10's quantum vibrations of the atoms that the zero-point terms cover, with those under 50 cm⁻¹ raised to that. The spread is that of the methods with dispersion. It isn't the whole error, since tunnelling, other paths, anharmonic motion and the other atoms' entropy are left out. None is given where a barrier is too low for the theory, or from a molecule that the method binds by under 3kT. They haven't been checked against measurements, and aren't rates of growth or etching.", "tables": [{"of": "From the gas over the saddle. It's for a free site and an ideal gas at 1 Torr, and holds while adsorbed molecules mostly desorb again. None is given where they would mostly fill the site.", "rates": [{"celsius": 600, "log10_per_second": {"r²SCAN+rVV10": null, "HSE06-D3(BJ)": 4.2, "rev-vdW-DF2": null, "RPBE": 1.0}}]}, {"of": "From the path's start over the saddle. The molecule can desorb instead, so this doesn't rank gases by how readily they react.", "rates": [{"celsius": 25, "log10_per_second": {"r²SCAN+rVV10": 10.9, "HSE06-D3(BJ)": 8.9, "rev-vdW-DF2": 10.5, "RPBE": 8.3}, "spread_in_decades": 2.0}, {"celsius": 250, "log10_per_second": {"r²SCAN+rVV10": 11.4, "HSE06-D3(BJ)": 10.2, "rev-vdW-DF2": 11.2, "RPBE": 9.9}, "spread_in_decades": 1.2}, {"celsius": 600, "log10_per_second": {"r²SCAN+rVV10": 11.6, "HSE06-D3(BJ)": 11.0, "rev-vdW-DF2": 11.5, "RPBE": null}, "spread_in_decades": 0.6}]}, {"of": "Backwards from the path's end over the saddle.", "rates": [{"celsius": 25, "log10_per_second": {"r²SCAN+rVV10": -2.8, "HSE06-D3(BJ)": -6.2, "rev-vdW-DF2": 0.8, "RPBE": 1.7}, "spread_in_decades": 7.0}, {"celsius": 250, "log10_per_second": {"r²SCAN+rVV10": 3.8, "HSE06-D3(BJ)": 1.8, "rev-vdW-DF2": 5.8, "RPBE": 6.3}, "spread_in_decades": 4.0}, {"celsius": 600, "log10_per_second": {"r²SCAN+rVV10": 7.3, "HSE06-D3(BJ)": 6.1, "rev-vdW-DF2": 8.5, "RPBE": 8.8}, "spread_in_decades": 2.4}]}]}, "notes": ["Where two minima follow each other on the path, the saddle between them wasn't located. They can differ in conformation or in bonding.", "Cl121–Cl122 parted between intermediate 1 and the path's end, along a rough scan that rose by 0.02 eV at most and stayed below the highest saddle."], "states": {"about": "All of these are r²SCAN+rVV10's, unless a key names another method. An atom's number is its place in the cell, and a bonded neighbour is any atom within about 1.3 times the sum of the covalent radii, which at a saddle can be a mere contact. Energies count from the surface before the step, with any arriving gas far away. An imaginary wavenumber is from DFT's curvature along a direction that the optimiser's model gave, so its size is roughly a lower limit. A slab's gap and edges are those of the whole thin slab at its k-points, surface states and underside included, so they aren't the material's own. Where a molecule has no bound empty level, its LUMO is a state of its box. The dipole is the whole cell's, and is positive where its positive end is on top. Bader's charges are from VASP's smooth valence density, in basins that critic2 found, and in tests lay up to 0.23 e from those of our DFT code (about 6% of Si's, and 10% of H's). ", "in_order": [{"state": "the surface before the step", "is": "a minimum", "bonded_neighbours_Å": {"Ga101": "O110 1.73, O113 1.80, O99 1.84", "O111": "Ga104 1.73, Ga85 1.86"}, "bader_charges_e": {"Ga101": 1.8, "O111": -1.21}, "gap_eV": {"r²SCAN+rVV10": 1.87, "HSE06-D3(BJ)": 3.05}, "band_edges_from_the_vacuum_eV": {"r²SCAN+rVV10": {"highest_filled": -6.44, "lowest_empty": -4.57}, "HSE06-D3(BJ)": {"highest_filled": -7.21, "lowest_empty": -4.16}}, "dipole_e_Å": -0.03}, {"state": "the arriving gas", "is": "a molecule of Cl₂", "lengths_Å": {"Cl121–Cl122": 1.99}, "bonded_neighbours_Å": {"Cl121": "Cl122 1.99", "Cl122": "Cl121 1.99"}, "bader_charges_e": {"Cl121": 0.0, "Cl122": 0.0}, "homo_lumo_gap_eV": {"r²SCAN+rVV10": 3.5, "HSE06-D3(BJ)": 4.8}}, {"state": "the path's start", "is": "a minimum", "energy_eV": -0.9, "lengths_Å": {"Cl121–Cl122": 2.1, "Ga101–Cl121": 3.25, "O111–Cl122": 2.3}, "bonded_neighbours_Å": {"Ga101": "O110 1.75, O113 1.83, O99 1.86, Cl122 2.46", "O111": "Ga104 1.77, Ga85 1.92", "Cl121": "Cl122 2.10", "Cl122": "Cl121 2.10, Ga101 2.46"}, "bader_charges_e": {"Ga101": 1.82, "O111": -1.13, "Cl121": -0.12, "Cl122": 0.01, "sum over the atoms from the gas": -0.1}, "gap_eV": {"r²SCAN+rVV10": 1.73, "HSE06-D3(BJ)": 2.94}, "dipole_e_Å": -0.01, "other_bonds_since_the_reactants": "Ga101–Cl122 formed"}, {"state": "the saddle", "is": "a saddle", "energy_eV": -0.83, "lengths_Å": {"Cl121–Cl122": 2.24, "Ga101–Cl121": 2.66, "O111–Cl122": 2.04}, "bonded_neighbours_Å": {"Ga101": "O110 1.76, O113 1.84, O99 1.90, Cl122 2.47, Cl121 2.66", "O111": "Ga104 1.80, Ga85 1.96, Cl122 2.04", "Cl121": "Cl122 2.24, Ga101 2.66", "Cl122": "O111 2.04, Cl121 2.24, Ga101 2.47"}, "bader_charges_e": {"Ga101": 1.85, "O111": -1.04, "Cl121": -0.28, "Cl122": 0.04, "sum over the atoms from the gas": -0.24}, "gap_eV": {"r²SCAN+rVV10": 1.84, "HSE06-D3(BJ)": 3.03}, "dipole_e_Å": -0.17, "other_bonds_since_the_reactants": "O90–Ga104 formed"}, {"state": "intermediate 1", "is": "a minimum", "energy_eV": -0.88, "lengths_Å": {"Cl121–Cl122": 2.49, "Ga101–Cl121": 2.3, "O111–Cl122": 1.82}, "other_bonds_since_the_reactants": "O90–Ga104 and Ga101–Cl122 formed"}, {"state": "the path's end", "is": "a minimum", "energy_eV": -1.73, "lengths_Å": {"Cl121–Cl122": 3.3, "Ga101–Cl121": 2.41, "O111–Cl122": 1.7}, "bonded_neighbours_Å": {"Ga101": "O110 1.77, O113 1.83, O99 1.89, Cl121 2.41", "O111": "Cl122 1.70, Ga104 1.87, Ga85 2.14", "Cl121": "Ga103 2.28, Ga101 2.41", "Cl122": "O111 1.70"}, "bader_charges_e": {"Ga101": 1.83, "O111": -0.89, "Cl121": -0.55, "Cl122": 0.2, "sum over the atoms from the gas": -0.35}, "gap_eV": {"r²SCAN+rVV10": 1.82, "HSE06-D3(BJ)": 3.03}, "dipole_e_Å": 0.01, "other_bonds_since_the_reactants": "O90–Ga104 and Ga103–Cl121 formed"}]}, "structures": {"about": "Positions in Å of the reacting groups and the atoms that hold them, with the vacuum along +z. The minima and saddles are r²SCAN+rVV10's. The slab is periodic in its plane, so two bonded atoms may be printed a cell apart.", "the path's start": "Ga85 4.42 -1.88 12.30; O99 4.25 0.05 12.24; Ga101 4.40 1.27 13.63; Ga103 1.40 -1.46 13.46; Ga104 7.22 -1.49 13.42; O110 5.94 2.10 13.75; O111 5.55 -1.88 13.85; O113 2.86 2.24 13.75; Cl121 3.96 0.93 16.84; Cl122 4.69 -0.41 15.40", "the saddle": "Ga85 4.37 -1.88 12.27; O99 4.26 0.04 12.30; Ga101 4.41 1.26 13.75; Ga103 1.42 -1.43 13.48; Ga104 7.25 -1.74 13.25; O110 5.92 2.17 13.70; O111 5.58 -2.08 13.81; O113 2.86 2.24 13.71; Cl121 4.27 1.04 16.40; Cl122 5.03 -0.67 15.16", "the path's end": "Ga85 4.32 -1.90 12.22; O99 4.25 0.00 12.32; Ga101 4.16 1.17 13.80; Ga103 1.64 -1.09 13.81; Ga104 7.45 -1.85 13.07; O110 5.78 1.88 13.91; O111 5.75 -2.23 13.77; O113 2.78 2.36 13.67; Cl121 2.72 0.11 15.42; Cl122 5.67 -1.38 15.24"}, "run_times": ["search for the step's paths with the learned potential PET-MAD and D3(BJ) (122 atoms): 1,414 s on 16 vCPUs (AMD EPYC).", "starts for a second search with the learned potential PET-MAD and D3(BJ) (122 atoms): 390 s on 8 vCPUs (AMD EPYC).", "searches for saddles and their ends with a learned potential, and not DFT (122 atoms): 79 s on one shared H100.", "single points on a second search's paths with the learned potential PET-MAD and D3(BJ) (122 atoms): 62 s on 4 vCPUs (Intel Xeon).", "r²SCAN+rVV10 relaxation in VASP, with the learned potential PET-MAD choosing the steps, 8 runs (120 to 122 atoms): 710 to 1,499 s each on 32 vCPUs (AMD EPYC, Intel Xeon).", "r²SCAN+rVV10 single point in VASP, after a rough start in RPBE, 12 runs (120 to 122 atoms): 448 to 1,393 s each on 32 vCPUs (AMD EPYC, Intel Xeon).", "r²SCAN+rVV10 relaxation of a molecule in VASP, with the learned potential PET-MAD choosing the steps (2 atoms): 92 s on 8 vCPUs (AMD EPYC).", "r²SCAN+rVV10 single point of a molecule in VASP, after a rough start in RPBE (2 atoms): 130 s on 8 vCPUs (AMD EPYC).", "r²SCAN+rVV10 search for saddles and their ends in VASP, with the learned potential PET-MAD choosing the steps (122 atoms): 16,168 s on 32 vCPUs (AMD EPYC).", "rev-vdW-DF2 single point in VASP, after a rough start in RPBE, 5 runs (120 to 122 atoms): 329 to 631 s each on 16 vCPUs (AMD EPYC).", "RPBE single point in VASP, after a rough start in RPBE, 5 runs (120 to 122 atoms): 295 to 545 s each on 16 vCPUs (AMD EPYC).", "HSE06-D3(BJ) single point in VASP, after a rough start in RPBE, 5 runs (120 to 122 atoms): 932 to 3,965 s each on 32 vCPUs (AMD EPYC, Intel Xeon).", "rev-vdW-DF2 single point of a molecule in VASP, after a rough start in RPBE (2 atoms): 137 s on 8 vCPUs (AMD EPYC).", "RPBE single point of a molecule in VASP, after a rough start in RPBE (2 atoms): 50 s on 8 vCPUs (AMD EPYC).", "HSE06-D3(BJ) single point of a molecule in VASP, after a rough start in RPBE (2 atoms): 31 s on 8 vCPUs (AMD EPYC).", "r²SCAN+rVV10 force constants by finite differences in VASP, 4 runs (120 to 122 atoms): 5,614 to 10,252 s each on 32 vCPUs (AMD EPYC, Intel Xeon).", "r²SCAN+rVV10 force constants by finite differences in VASP (2 atoms): 271 s on 8 vCPUs (AMD EPYC)."]}